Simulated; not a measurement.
{"property": "binding energies and charge levels of a defect pair", "host": "monoclinic HfO₂", "formula": "HfO2", "space_group": "P2_1/c", "defect": "C on a site of O next to F on a site of O", "symbol": "C_O–F_O", "method": "The defects' values and the gaps are calculated by DFT, and not measured. The main ones are the hybrid HSE06's, with PBE0's and r²SCAN's beside them where those were obtained. The program is the DFT code, a plane-wave PAW code, at 420 eV, with one mean-value k-point in each supercell. In every functional the cell is held at r²SCAN's lattice, and the host's sites and the distances between them are r²SCAN's. At each charge r²SCAN relaxed many starts in the small cell (sites, bonds made or broken, spins and random moves), and the best of those in the main cell. HSE06 then relaxed the best few at the charges that might be stable, with further starts where a carrier might settle on one atom. PBE0, whose gap is wider, relaxed HSE06's lowest states again. Charged cells have Kumagai and Oba's correction (Phys. Rev. B 89, 195205), by our own code, with the static permittivity. Band edges are the perfect crystal's in the same functional, a hybrid's from a coarse mesh plus r²SCAN's change to a fine one, and they aren't shifted to the measured gap. As a check of the size, r²SCAN's lowest structures were relaxed again in the large cell. There is no spin–orbit coupling, dispersion term or vibrational energy. Each run's spin is collinear and fixed. Open shells with no net spin were tried only on dangling bonds in a covalent crystal, or where some moments had turned over by themselves. Holes on separate anions were mostly tried only with parallel spins, so their net spin is undecided.", "known_error": "Against 60 measured levels of pairs, most of them in Si and none a deep one in an oxide, this method's HSE06 missed by 0.09 eV on average and by at most 0.42, so close levels or spins may be in the wrong order, and 14 of the 60 came out metastable or at or beyond a band's edge. Against 18 measured binding energies HSE06 missed by 0.21 eV on average and by at most 0.74, nearly always binding too strongly. Other functionals' values weren't checked against measurements. Levels in wide-gap oxides and nitrides are probably less sure, since they move with the share of exact exchange. The large cell moved about 95% of r²SCAN's levels and bindings by 0.09 eV or less, though it tends to move a layered host's further. Searching 61 defects again, with three times the random moves, found a lower state in HSE06 for 5 of them, by 0.2 to 0.5 eV, and at 7 of 183 stable charges.", "definitions": "The two parts are nearest neighbours of their kinds of site, except where an atom has left its site and joins them, and an interstitial lies beside its partner or on an atom beside it. A binding energy is the separate parts' energy less the pair's, so it's positive where they attract. At a fixed charge the parts share it in the cheapest way that their counted states allow, which may leave a hole (h⁺) or an electron (e⁻) to the crystal. At a given Fermi level each has its own stable charge, and electrons come and go at that level. A neutral defect is the lowest of its neutral state and its charged ones with their carriers given to the crystal, at the band's edge or self-trapped. Each charge has the lowest sites, shape and spin that were found for it, so a level may join states on unlike sites. Levels are thermodynamic. Stable charges, structures and unlabelled values are HSE06's. A level at or just beyond an edge is of a localised state, and may lie inside the real gap, above all where HSE06's is too narrow. Another functional's values are for the same charges, from its own valence band, and may lie outside its own gap. They're left out where no such state was obtained in it, or its lowest isn't counted. A state isn't counted if a carrier has over 30% of its weight spread on the far half of the atoms, so shallow, hydrogen-like levels are missing, and such a donor or acceptor shows as charged across the gap. Nor is one in which the host breaks down at an extreme charge, by joining its anions with more holes than the parts bring or by further atoms leaving their sites, though most that have a milder charge's shape do count, as do most pairs with v_O at +2. Such states weren't searched in full. A state's energy is its cell's less the perfect cell's, with its electrons exchanged at the valence band's top and no reservoir for its atoms. Its nearest atoms are in Å from its middle. An atom's moment is the spin in its share of the cell, which can be a neighbour's dangling bond's. A small v is a vacancy.", "notes_with_values_in_HSE06_unless_they_name_another_method": ["Some of these results are doubtful; see the notes after them."], "band_gap_eV": {"HSE06": 5.69, "PBE0": 6.45, "r2SCAN": 4.59}, "binding_energies": {"at_fixed_charge": [{"reaction": "C_O(+6) + F_O(+1) → C_O–F_O(+7)", "binding_eV": {"HSE06": -1.2, "PBE0": -1.21, "r2SCAN": -1.3, "r2SCAN_in_the_large_cell": -1.46}}, {"reaction": "C_O(+4) + F_O(+1) → C_O–F_O(+5)", "binding_eV": {"HSE06": -0.98, "PBE0": -0.98, "r2SCAN": -0.89, "r2SCAN_in_the_large_cell": -0.97}}, {"reaction": "C_O(+3) + F_O(+1) → C_O–F_O(+4)", "binding_eV": {"HSE06": -0.53, "PBE0": -0.53, "r2SCAN": -0.53, "r2SCAN_in_the_large_cell": -0.56}}, {"reaction": "C_O(+1) + F_O(+1) → C_O–F_O(+2)", "binding_eV": {"HSE06": 0.04, "PBE0": 0.04, "r2SCAN": 0.05, "r2SCAN_in_the_large_cell": 0.04}}, {"reaction": "C_O(-2) + F_O(+1) → C_O–F_O(-1)", "binding_eV": {"HSE06": 0.75, "PBE0": 0.75, "r2SCAN": 0.73, "r2SCAN_in_the_large_cell": 0.75}}], "by_fermi_level_in_HSE06": [{"fermi_level": "the host's own trapped hole's", "reaction": "C_O(+6) + F_O(+1) → C_O–F_O(+7)", "binding_eV": {"HSE06": -1.2}}, {"fermi_level": "mid-gap", "reaction": "C_O(+3) + F_O(+1) + 5 e⁻ → C_O–F_O(-1)", "binding_eV": {"HSE06": 0.33}}, {"fermi_level": "the conduction band's bottom", "reaction": "C_O(-2) + F_O(-1) → C_O–F_O(-1) + 2 e⁻", "binding_eV": {"HSE06": 0.55}}], "between_neutral_defects_in_HSE06": {"binding_eV": {"HSE06": 2.99}, "with_their_carriers_in_the_crystal": []}, "further_apart_in_r2SCAN": {"charge": -1, "about": "Some pairings beyond nearest neighbours, on the nearest pair's kinds of site, each relaxed once at its spin, with no search. A negative energy means that it's bound more strongly.", "pairings": [{"sites_apart_Å": 3.56, "energy_above_the_nearest_pair_eV": {"r2SCAN": 0.29}}, {"sites_apart_Å": 4.03, "energy_above_the_nearest_pair_eV": {"r2SCAN": 0.17}}, {"sites_apart_Å": 4.03, "energy_above_the_nearest_pair_eV": {"r2SCAN": 0.27}}, {"sites_apart_Å": 4.17, "energy_above_the_nearest_pair_eV": {"r2SCAN": 0.23}}, {"sites_apart_Å": 4.26, "energy_above_the_nearest_pair_eV": {"r2SCAN": 0.05}}, {"sites_apart_Å": 4.61, "energy_above_the_nearest_pair_eV": {"r2SCAN": 0.36}}, {"sites_apart_Å": 4.72, "energy_above_the_nearest_pair_eV": {"r2SCAN": 0.38}}, {"sites_apart_Å": 4.81, "energy_above_the_nearest_pair_eV": {"r2SCAN": 0.43}}]}}, "stable_charges_in_HSE06": [7, 5, 4, 2, -1], "charge_transition_levels": [{"transition": "(+7/+5)", "above_valence_band_eV": {"HSE06": 1.95, "PBE0": 2.32, "r2SCAN": 1.05, "r2SCAN_in_the_large_cell": 1.02}, "below_conduction_band_in_HSE06_eV": 3.74}, {"transition": "(+5/+4)", "above_valence_band_eV": {"HSE06": 2.17, "PBE0": 2.55, "r2SCAN": 1.38, "r2SCAN_in_the_large_cell": 1.35}, "below_conduction_band_in_HSE06_eV": 3.52}, {"transition": "(+4/+2)", "above_valence_band_eV": {"HSE06": 2.58, "PBE0": 2.96, "r2SCAN": 1.77, "r2SCAN_in_the_large_cell": 1.75}, "below_conduction_band_in_HSE06_eV": 3.1}, {"transition": "(+2/-1)", "above_valence_band_eV": {"HSE06": 2.73, "PBE0": 3.12, "r2SCAN": 1.96, "r2SCAN_in_the_large_cell": 1.96}, "below_conduction_band_in_HSE06_eV": 2.95}], "levels_of_metastable_charges_between": [{"transition": "(+7/+6)", "above_valence_band_eV": {"HSE06": 2.56, "r2SCAN": 1.63}, "below_conduction_band_in_HSE06_eV": 3.12}, {"transition": "(+6/+5)", "above_valence_band_eV": {"HSE06": 1.34, "r2SCAN": 0.48}, "below_conduction_band_in_HSE06_eV": 4.35}, {"transition": "(+4/+3)", "above_valence_band_eV": {"HSE06": 2.67, "r2SCAN": 1.79}, "below_conduction_band_in_HSE06_eV": 3.01}, {"transition": "(+3/+2)", "above_valence_band_eV": {"HSE06": 2.5, "r2SCAN": 1.74}, "below_conduction_band_in_HSE06_eV": 3.19}, {"transition": "(+2/+1)", "above_valence_band_eV": {"HSE06": 2.93, "r2SCAN": 2.26}, "below_conduction_band_in_HSE06_eV": 2.76}, {"transition": "(+1/0)", "above_valence_band_eV": {"HSE06": 2.73, "r2SCAN": 1.77}, "below_conduction_band_in_HSE06_eV": 2.96}, {"transition": "(0/-1)", "above_valence_band_eV": {"HSE06": 2.54, "r2SCAN": 1.85}, "below_conduction_band_in_HSE06_eV": 3.15}], "levels_at_or_just_beyond_an_edge_in_HSE06": [{"transition": "(-1/-2)", "above_valence_band_eV": {"HSE06": 5.8, "PBE0": 6.21}, "below_conduction_band_in_HSE06_eV": -0.11, "below_conduction_band_in_PBE0_eV": 0.24}], "parts_alone": {"C_O": {"stable_charges_in_HSE06": [6, 4, 3, 1, -2], "charge_transition_levels": [{"transition": "(+6/+4)", "above_valence_band_eV": {"HSE06": 2.06, "PBE0": 2.44, "r2SCAN": 1.26, "r2SCAN_in_the_large_cell": 1.26}, "below_conduction_band_in_HSE06_eV": 3.62}, {"transition": "(+4/+3)", "above_valence_band_eV": {"HSE06": 2.62, "PBE0": 3.0, "r2SCAN": 1.74, "r2SCAN_in_the_large_cell": 1.76}, "below_conduction_band_in_HSE06_eV": 3.07}, {"transition": "(+3/+1)", "above_valence_band_eV": {"HSE06": 2.87, "PBE0": 3.25, "r2SCAN": 2.06, "r2SCAN_in_the_large_cell": 2.05}, "below_conduction_band_in_HSE06_eV": 2.82}, {"transition": "(+1/-2)", "above_valence_band_eV": {"HSE06": 2.97, "PBE0": 3.36, "r2SCAN": 2.19, "r2SCAN_in_the_large_cell": 2.2}, "below_conduction_band_in_HSE06_eV": 2.72}], "levels_of_metastable_charges_between": [{"transition": "(+6/+5)", "above_valence_band_eV": {"HSE06": 2.76, "r2SCAN": 1.94}, "below_conduction_band_in_HSE06_eV": 2.93}, {"transition": "(+5/+4)", "above_valence_band_eV": {"HSE06": 1.36, "r2SCAN": 0.58}, "below_conduction_band_in_HSE06_eV": 4.32}, {"transition": "(+3/+2)", "above_valence_band_eV": {"HSE06": 2.95, "PBE0": 3.33, "r2SCAN": 2.12, "r2SCAN_in_the_large_cell": 2.11}, "below_conduction_band_in_HSE06_eV": 2.74}, {"transition": "(+2/+1)", "above_valence_band_eV": {"HSE06": 2.79, "PBE0": 3.17, "r2SCAN": 1.99, "r2SCAN_in_the_large_cell": 1.99}, "below_conduction_band_in_HSE06_eV": 2.9}, {"transition": "(+1/0)", "above_valence_band_eV": {"HSE06": 3.08, "PBE0": 3.48, "r2SCAN": 2.31, "r2SCAN_in_the_large_cell": 2.32}, "below_conduction_band_in_HSE06_eV": 2.61}, {"transition": "(0/-1)", "above_valence_band_eV": {"HSE06": 2.87, "PBE0": 3.24, "r2SCAN": 1.99, "r2SCAN_in_the_large_cell": 2.0}, "below_conduction_band_in_HSE06_eV": 2.82}, {"transition": "(-1/-2)", "above_valence_band_eV": {"HSE06": 2.96, "PBE0": 3.36, "r2SCAN": 2.26, "r2SCAN_in_the_large_cell": 2.28}, "below_conduction_band_in_HSE06_eV": 2.73}]}, "F_O": {"stable_charges_in_HSE06": [1, 0, -1], "charge_transition_levels": [{"transition": "(+1/0)", "above_valence_band_eV": {"HSE06": 5.53, "PBE0": 5.93}, "below_conduction_band_in_HSE06_eV": 0.16}, {"transition": "(0/-1)", "above_valence_band_eV": {"HSE06": 5.65, "PBE0": 6.05}, "below_conduction_band_in_HSE06_eV": 0.04}]}}, "states": [{"method": "HSE06", "charge": 7, "stable_for_fermi_levels_eV": [0.0, 1.95], "net_spin_μB": 0, "structure": "One C lies between the sites, with 4 O at 1.36 to 1.42 Å and 4 Hf at 2.60 to 2.83 Å. One F lies on a 3-fold site of O, with 3 Hf at 2.11 to 2.38 Å and 3 O at 2.49 to 2.69 Å. A 3-fold site of O is empty, 2.58 Å from the C and 5.10 Å from the F. Those two atoms are 2.91 Å apart. Of the host's other atoms, these have drawn apart: Hf–O from 2.14 to 3.06 Å, Hf–O from 2.14 to 2.80 Å and O–Hf from 2.16 to 2.99 Å.", "energy_eV": {"HSE06": 64.342}, "of_which_Kumagai_Oba_correction_eV": 4.206, "nearest_atoms": ["C -0.06 -0.11 0.68", "F 0.02 2.60 -0.37", "O -0.27 -1.26 1.38", "O -0.79 0.90 1.28", "O -0.49 -0.19 -0.64", "O 1.30 0.29 0.61", "Hf -1.86 1.66 -0.59", "Hf 0.89 -3.28 1.62", "Hf 1.29 4.32 -1.09", "Hf -1.89 -3.63 -0.62", "O 2.17 -2.08 0.44", "Hf 1.49 -0.96 -1.23", "O -0.91 -4.00 1.23", "Hf 0.93 2.17 1.78", "O 0.38 -1.75 -2.66", "O 2.26 3.15 0.56", "O -0.47 -4.90 -1.32", "O 0.47 3.51 -2.86", "Hf -2.34 -0.61 2.07", "O -0.51 5.23 -1.25", "O -0.41 3.51 2.29", "O 1.83 -4.68 0.41", "O -2.36 3.08 -1.98", "O -2.31 -2.12 -1.98", "O -2.72 3.10 0.62", "O 1.42 0.65 3.12"], "next_state_found": {"method": "HSE06", "higher_by_eV": {"HSE06": 0.16}, "net_spin_μB": 0, "structure": "One C lies between the sites, with 3 O at 1.26 to 1.28 Å and 2 Hf at 2.52 to 2.74 Å. One F lies on a 3-fold site of O, with 3 Hf at 2.10 to 2.37 Å and 4 O at 2.55 to 2.69 Å. One O lies between the sites, with 1 C at 1.26 Å, 5 O at 2.19 to 2.75 Å and 3 Hf at 2.34 to 2.81 Å. A 3-fold site of O is empty, 2.46 Å from the C, 4.91 Å from the F and 2.00 Å from the O. A 3-fold site of O is empty, 2.21 Å from the C, 5.06 Å from the F and 1.11 Å from the O. The two empty sites are 2.79 Å apart."}}, {"method": "HSE06", "charge": 6, "stable_for_fermi_levels_eV": null, "net_spin_μB": 1, "structure": "One C lies between the sites, with 3 O at 1.34 to 1.36 Å and 3 Hf at 2.59 to 2.63 Å. One F lies on a 3-fold site of O, with 3 Hf at 2.11 to 2.32 Å and 5 O at 2.53 to 2.72 Å. A 3-fold site of O is empty, 2.52 Å from the C and 4.95 Å from the F. Those two atoms are 3.18 Å apart. Its largest moments, in μB, are 0.56 on C, 0.10 on O, 0.10 on O and 0.10 on O.", "energy_eV": {"HSE06": 66.905}, "of_which_Kumagai_Oba_correction_eV": 3.21}, {"method": "HSE06", "charge": 5, "stable_for_fermi_levels_eV": [1.95, 2.17], "net_spin_μB": 0, "structure": "One F lies on a 3-fold site of O, with 3 Hf at 2.13 to 2.37 Å and 4 O at 2.53 to 2.71 Å. One C lies between the sites, with 2 O at 1.29 to 1.31 Å and 4 Hf at 2.48 to 2.82 Å. A 3-fold site of O is empty, 2.62 Å from the F and 1.16 Å from the C. Those two atoms are 3.60 Å apart. Of the host's other atoms, these have drawn apart: Hf–O from 2.14 to 2.85 Å and Hf–O from 2.14 to 3.01 Å.", "energy_eV": {"HSE06": 68.245}, "of_which_Kumagai_Oba_correction_eV": 2.161, "nearest_atoms": ["F 0.09 1.89 0.81", "C 0.23 -1.39 -0.65", "O 0.29 -2.47 0.05", "O 0.10 -1.51 -1.95", "Hf 1.59 0.56 0.08", "Hf -1.63 3.24 0.55", "Hf -1.17 0.35 -2.08", "Hf -1.83 -2.06 0.68", "O -2.49 -0.90 -0.97", "O 2.52 -0.98 -1.07", "Hf 0.99 2.79 2.81", "O 0.62 1.19 -1.68", "O 2.44 1.65 1.72", "O -0.71 -1.30 2.22", "O -0.74 3.80 2.37", "O -0.20 1.25 3.43", "O -2.12 1.72 -0.86", "Hf 2.01 -2.54 -2.52", "O -2.58 1.64 1.74", "O 2.05 -0.87 1.53", "O -0.34 4.61 -0.21"], "next_state_found": {"method": "HSE06", "higher_by_eV": {"HSE06": 0.28}, "net_spin_μB": 0, "structure": "One C lies between the sites, with 2 O at 1.27 to 1.31 Å and 2 Hf at 2.37 to 2.60 Å. One F lies on a 3-fold site of O, with 3 Hf at 2.21 to 2.28 Å, 6 O at 2.47 to 2.84 Å and 1 C at 2.59 Å. A 3-fold site of O is empty, 1.37 Å from the C and 2.75 Å from the F. Those two atoms are 2.59 Å apart. Of the host's other atoms, these have drawn apart: O–Hf from 2.16 to 3.10 Å."}}, {"method": "HSE06", "charge": 4, "stable_for_fermi_levels_eV": [2.17, 2.58], "net_spin_μB": 1, "structure": "One F lies on a 3-fold site of O, with 3 Hf at 2.16 to 2.35 Å and 5 O at 2.52 to 2.79 Å. One C lies between the sites, with 2 O at 1.38 to 1.39 Å and 3 Hf at 2.32 to 2.63 Å. A 3-fold site of O is empty, 2.63 Å from the F and 1.05 Å from the C. Those two atoms are 3.52 Å apart. Of the host's other atoms, these have drawn apart: Hf–O from 2.14 to 3.09 Å. Its largest moments, in μB, are 0.53 on C, 0.11 on O and 0.10 on O.", "energy_eV": {"HSE06": 70.415}, "of_which_Kumagai_Oba_correction_eV": 1.363, "nearest_atoms": ["F 0.12 1.89 0.76", "C 0.19 -1.38 -0.55", "O 0.12 -1.52 -1.92", "O 0.35 -2.55 0.17", "Hf 1.60 0.50 0.01", "Hf -1.61 3.22 0.50", "Hf -1.15 0.27 -2.10", "Hf -1.74 -2.04 0.55", "Hf 1.02 2.77 2.75", "O 0.63 1.16 -1.73", "O -2.58 -0.93 -1.07", "O 2.46 1.62 1.67", "O 2.61 -0.98 -1.14", "O -0.71 -1.30 2.22", "O -0.72 3.79 2.32", "O -0.18 1.25 3.38", "O -2.11 1.68 -0.90", "O 2.11 -0.89 1.48", "O -2.57 1.63 1.69", "Hf 1.99 -2.52 -2.53", "O -0.32 4.59 -0.25"], "next_state_found": {"method": "HSE06", "higher_by_eV": {"HSE06": 0.42}, "net_spin_μB": 1, "structure": "One C lies between the sites, with 2 O at 1.37 to 1.38 Å and 3 Hf at 2.25 to 2.69 Å. One F lies 0.30 Å from a 3-fold site of O, with 3 Hf at 2.15 to 2.33 Å, 7 O at 2.52 to 2.74 Å and 1 C at 2.56 Å. A 4-fold site of O is empty, 1.60 Å from the C and 3.19 Å from the F. Those two atoms are 2.56 Å apart. Its largest moments, in μB, are 0.58 on C and 0.10 on O."}}, {"method": "HSE06", "charge": 3, "stable_for_fermi_levels_eV": null, "net_spin_μB": 2, "structure": "One F lies on a 3-fold site of O, with 3 Hf at 2.17 to 2.27 Å, 6 O at 2.49 to 2.81 Å and 1 C at 2.66 Å. One C lies 0.99 Å from a 3-fold site of O, with 1 O at 1.31 Å and 3 Hf at 2.35 to 2.46 Å. Those two atoms are 2.66 Å apart. Of the host's other atoms, these have drawn apart: Hf–O from 2.14 to 2.91 Å. Its largest moments, in μB, are 1.22 on C and 0.28 on O.", "energy_eV": {"HSE06": 73.088}, "of_which_Kumagai_Oba_correction_eV": 0.84}, {"method": "HSE06", "charge": 2, "stable_for_fermi_levels_eV": [2.58, 2.73], "net_spin_μB": 1, "structure": "One C lies 0.94 Å from a 3-fold site of O, with 1 O at 1.44 Å and 2 Hf at 2.18 to 2.20 Å. One F lies on a 3-fold site of O, with 3 Hf at 2.15 to 2.25 Å, 5 O at 2.48 to 2.78 Å and 1 C at 2.74 Å. Those two atoms are 2.74 Å apart. Its largest moments, in μB, are 0.71 on C.", "energy_eV": {"HSE06": 75.583}, "of_which_Kumagai_Oba_correction_eV": 0.363, "nearest_atoms": ["C -0.33 -1.33 0.02", "F 0.33 1.33 -0.02", "O -0.49 -1.97 1.31", "Hf -1.58 2.30 -0.22", "Hf -1.60 -3.08 -0.24", "Hf 1.59 -0.43 -0.60", "Hf 1.01 1.85 2.03", "O 2.49 0.67 0.98", "O -0.74 2.88 1.64", "O 0.64 0.22 -2.38", "O -0.32 3.73 -0.93", "O 2.18 -1.88 0.77", "O 0.21 -4.05 0.08", "O 2.07 3.34 0.78", "O -3.04 -1.85 0.82", "O -0.21 0.36 2.67", "Hf -1.94 -0.72 2.40", "O -2.52 -1.93 -1.84", "O -2.10 0.77 -1.60"], "next_state_found": {"method": "HSE06", "higher_by_eV": {"HSE06": 0.14}, "net_spin_μB": 1, "structure": "One F lies 0.37 Å from a 3-fold site of O, with 3 Hf at 2.14 to 2.27 Å and 5 O at 2.49 to 2.76 Å. One C lies 0.92 Å from a 3-fold site of O, with 1 O at 1.42 Å and 3 Hf at 2.22 to 2.38 Å. Those two atoms are 2.79 Å apart. Of the host's other atoms, these have drawn apart: Hf–O from 2.14 to 2.84 Å. Its largest moments, in μB, are 0.65 on C."}}, {"method": "HSE06", "charge": 1, "stable_for_fermi_levels_eV": null, "net_spin_μB": 0, "structure": "One C lies 0.30 Å from a 4-fold site of O, with 1 O at 1.55 Å and 4 Hf at 2.13 to 2.25 Å. One F lies on a 3-fold site of O, with 3 Hf at 2.13 to 2.34 Å and 5 O at 2.47 to 2.75 Å. Those two atoms are 3.18 Å apart. Of the host's other atoms, these have drawn together: Hf–O from 3.57 to 2.65 Å. Of the host's other atoms, these have drawn apart: Hf–O from 2.05 to 2.85 Å.", "energy_eV": {"HSE06": 78.514}, "of_which_Kumagai_Oba_correction_eV": 0.082}, {"method": "HSE06", "charge": 0, "stable_for_fermi_levels_eV": null, "net_spin_μB": 1, "structure": "One C lies on a 4-fold site of O, with 4 Hf at 2.17 to 2.24 Å, 4 O at 2.57 to 2.75 Å and 1 F at 2.63 Å. One F lies on a 3-fold site of O, with 3 Hf at 2.10 to 2.34 Å, 3 O at 2.53 to 2.70 Å and 1 C at 2.63 Å. Those two atoms are 2.63 Å apart. Its largest moments, in μB, are 0.68 on C.", "energy_eV": {"HSE06": 81.24}, "of_which_Kumagai_Oba_correction_eV": 0}, {"method": "HSE06", "charge": -1, "stable_for_fermi_levels_eV": [2.73, 5.69], "net_spin_μB": 0, "structure": "One C lies on a 4-fold site of O, with 4 Hf at 2.10 to 2.14 Å, 1 F at 2.60 Å and 1 O at 2.68 Å. One F lies on a 3-fold site of O, with 3 Hf at 2.08 to 2.35 Å, 3 O at 2.54 to 2.68 Å and 1 C at 2.60 Å. Those two atoms are 2.60 Å apart.", "energy_eV": {"HSE06": 83.778}, "of_which_Kumagai_Oba_correction_eV": 0.089, "nearest_atoms": ["C 1.21 0.19 0.44", "F -1.21 -0.19 -0.44", "Hf -2.84 -1.45 -0.70", "Hf -0.19 -0.94 1.54", "Hf 1.93 1.61 1.85", "Hf 2.32 -1.28 -0.65", "Hf 0.29 1.29 -1.15", "O -1.98 -2.03 1.12", "O -1.54 2.29 -1.39", "O 0.83 2.83 0.24", "O -0.59 0.50 -2.96", "O 1.80 0.12 -2.23", "O -3.39 0.07 -2.10", "O 0.86 0.09 3.18", "O -1.46 0.53 2.22", "O 0.80 -2.57 0.32", "O -3.82 0.16 0.51", "O -1.54 -2.83 -1.43"], "next_state_found": {"method": "HSE06", "higher_by_eV": {"HSE06": 0.24}, "net_spin_μB": 0, "structure": "One C lies on a 4-fold site of O, with 4 Hf at 2.10 to 2.17 Å and 3 O at 2.63 to 2.72 Å. One F lies on a 3-fold site of O, with 3 Hf at 2.14 to 2.33 Å and 5 O at 2.54 to 2.74 Å. Those two atoms are 3.07 Å apart."}}, {"method": "HSE06", "charge": -2, "stable_for_fermi_levels_eV": null, "net_spin_μB": 1, "structure": "One C lies on a 4-fold site of O, with 4 Hf at 2.10 to 2.14 Å, 1 F at 2.60 Å and 2 O at 2.68 to 2.73 Å. One F lies on a 3-fold site of O, with 3 Hf at 2.13 to 2.33 Å, 3 O at 2.53 to 2.70 Å and 1 C at 2.60 Å. Those two atoms are 2.60 Å apart. Its largest moments, in μB, are 0.26 on Hf.", "energy_eV": {"HSE06": 89.578}, "of_which_Kumagai_Oba_correction_eV": 0.311}, {"method": "HSE06", "charge": -3, "stable_for_fermi_levels_eV": null, "net_spin_μB": 0, "structure": "One C lies on a 4-fold site of O, with 4 Hf at 2.11 to 2.14 Å, 1 F at 2.60 Å and 2 O at 2.67 to 2.73 Å. One F lies on a 3-fold site of O, with 3 Hf at 2.18 to 2.32 Å, 6 O at 2.52 to 2.80 Å and 1 C at 2.60 Å. Those two atoms are 2.60 Å apart.", "energy_eV": {"HSE06": 95.532}, "of_which_Kumagai_Oba_correction_eV": 0.722}], "search": {"charges_tried": [-5, -4, -3, -2, -1, 0, 1, 2, 3, 4, 5, 6, 7, 8], "r2SCAN_relaxations_in_the_small_cell": 944, "r2SCAN_relaxations_in_the_main_cell": 95, "HSE06_relaxations": 50}, "host_crystal": {"lattice": "relaxed in r²SCAN", "primitive_cell_Å": ["5.1140 0.0000 -0.0063", "0.0000 5.1815 0.0000", "-0.8642 0.0000 5.2243"], "atoms_Å": ["Hf 0.8923 0.2168 1.5230", "Hf 3.3574 4.9648 3.6950", "Hf 3.7896 2.8075 1.0828", "Hf 0.4602 2.3740 4.1351", "O -0.1845 3.8465 2.7241", "O 4.4343 1.3350 2.4938", "O 4.0022 1.2557 5.1060", "O 0.2476 3.9258 0.1120", "O 1.6318 0.8613 3.4243", "O 2.6180 4.3202 1.7937", "O 2.1859 3.4521 4.4058", "O 2.0639 1.7294 0.8121"], "static_permittivity_in_r2SCAN_xx_yy_zz": [19.8, 18.3, 15.0], "supercells": {"small": {"atoms": 96, "nearest_image_Å": 10.6}, "main": {"atoms": 144, "nearest_image_Å": 12.4, "matrix": [[-1, 2, -1], [1, 2, 1], [2, -1, -1]], "k_point": [0.23, -0.23, -0.208]}, "large": {"atoms": 288, "nearest_image_Å": 15.9}}}, "notes_on_the_results": {"notes_with_values_in_HSE06_unless_they_name_another_method": ["C_O–F_O(+7) has rearranged so that its parts' sites are 5.18 Å apart, against 2.53 Å for the nearest such sites, so its binding and levels aren't those of a plain pair on nearest sites. One on neighbouring sites was 0.22 eV higher.", "C_O–F_O(+7) has a charge correction of 4.2 eV, so its energy is less sure.", "C_O–F_O(+7) fits a point charge poorly, so its correction may be off by 0.3 eV, by a rough estimate.", "C_O–F_O(+5) fits a point charge poorly, so its correction may be off by 0.2 eV, by a rough estimate.", "C_O(+6) has more of the host's atoms off their sites than at -2, so its further carriers may be held by the rearranged host as much as by the defect.", "C_O(+6) has a charge correction of 3.3 eV, so its energy is less sure.", "C_O(+6) fits a point charge poorly, so its correction may be off by 0.2 eV, by a rough estimate.", "As the cell gives it, F_O would also take the charge -2 within 0.3 eV of the conduction band. That isn't counted, as those electrons may be the host's own, and so may those of any level as near to that band.", "In HSE06 the host traps a hole by itself, 0.10 eV from the band's edge, so a further one that a defect holds no more than 0.05 eV deeper isn't counted."]}, "run_times": ["search of many r²SCAN relaxations, four at a time, in the small cell, 18 runs (96 atoms): 2,024 to 6,042 s each on 16 vCPUs (AMD EPYC).", "r²SCAN relaxation, in the main cell, 104 runs: 79 to 601 s each on 8 vCPUs (AMD EPYC, Intel Xeon).", "HSE06 band edges, in the primitive cell (12 atoms): 17 s on 32 vCPUs (AMD EPYC).", "r²SCAN band edges, in the primitive cell, 2 runs (12 atoms): 8 to 42 s each on 32 vCPUs (AMD EPYC).", "HSE06 relaxation, in the main cell, 51 runs: 7 to 28 s each on one H100.", "r²SCAN relaxation, in the large cell: 94 s on 32 vCPUs (AMD EPYC).", "r²SCAN relaxation, in the large cell, 6 runs: 7 to 15 s each on one H100.", "PBE0 relaxation, in the main cell, 7 runs: 7 to 15 s each on one H100.", "PBE0 band edges, in the primitive cell (12 atoms): 15 s on 32 vCPUs (AMD EPYC)."]}